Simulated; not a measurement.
{"formula": "CuPd3O6", "space_group": "Cmmm", "property": "electric field gradients and quadrupole couplings", "method": {"name": "r²SCAN+U (U = 3 eV on Cu)", "program": "dft", "known_error": "In our tests on 74 crystals, none a known magnet or with a U, 83 quadrupole couplings lay typically 10% from the measured ones, but small ones can be far off, and in four salts with nearly degenerate d orbitals Fe's Mössbauer splittings were mostly 1.6 to 3 times too large."}, "notes": ["The gradients are for atoms at rest. Vzz is the tensor's principal value of largest size. A coupling is the size of eQVzz/h, for the isotope's tabulated quadrupole moment Q (Stone, IAEA, INDC(NDS)-0833, 2021). A site's number counts its element's sites in the structure's order.", "The gradients are those of the magnetic state, whose order, uneven filling of the orbitals or slight distortion can give a site a gradient or an asymmetry that the structure's symmetry forbids. Where it makes a site's atoms differ, the largest is given. An NQR line leaves out the hyperfine field of that order, which would split it.", "The remaining notes are on the crystal's structure and ground state.", "r²SCAN+U can choose the wrong magnetic order, or give one to a crystal that really has none."], "caution": "Some of these results are doubtful; see the notes after them.", "structure": {"cell": {"a": 7.168, "b": 9.886, "c": 3.086}, "sites": [["Cu", "2a", 0, 0, 0], ["Pd", "2b", 0.5, 0, 0], ["Pd", "4f", 0.25, 0.25, 0.5], ["O", "4j", 0, 0.1446, 0.5], ["O", "8p", 0.2047, 0.3721, 0]], "relaxed_in": "r²SCAN+U (U = 3 eV on Cu)", "starting_structure": "a calculated one from the Open Quantum Materials Database"}, "values": {"sites": {"Cu": {"Vzz_1e21_V_per_m2": -21.1, "asymmetry": 0.09, "Vzz_axis": "along a", "isotope": "63Cu", "quadrupole_coupling_size_MHz": 112, "highest_NQR_line_MHz": 56.1}, "Pd1": {"Vzz_1e21_V_per_m2": null}, "Pd2": {"Vzz_1e21_V_per_m2": null}, "O1": {"Vzz_1e21_V_per_m2": -9.27, "asymmetry": 0.57, "isotope": "17O", "quadrupole_coupling_size_MHz": 5.74, "highest_NQR_line_MHz": 1.63}, "O2": {"Vzz_1e21_V_per_m2": -11.3, "asymmetry": 0.13, "isotope": "17O", "quadrupole_coupling_size_MHz": 7.0, "highest_NQR_line_MHz": 2.09}}}, "ground_state": {"method": "r²SCAN+U", "program": "dft", "energy_above_hull_meV_per_atom": 0, "magnetic_order": "antiferromagnetic"}, "notes_on_the_results": {"notes": ["In 10²¹ V/m², Vzz comes out as −2.19 (asymmetry 0.08) at Pd1 and +2.3 (asymmetry 0.37) at Pd2. That isn't given as a value, since it's what is left of large parts that cancel, on which our codes have disagreed.", "By Löwdin's projections, Cu's d orbitals hold 9.27 electrons, and dxy + dx²−y² − (dxz + dyz)/2 − dz² is −0.65, with z along the axis of Vzz. These counts move charge from anions to cations, so they compare only between sites with like neighbours, and to about 0.03 electron. A positive imbalance makes Vzz more positive, but uneven p orbitals, which aren't counted, often outweigh it.", "At O1 and O2, a coarser mesh of k-points may change the gradient by up to a quarter, or by 0.04 × 10²¹ V/m² where it is small.", "The remaining notes are on the crystal's structure and ground state.", "The electrons with a U may settle in several states, and this is the lowest that a search found in this cell.", "The crystal comes out as a metal with its U, which suits insulators: a U favours moments, and an order of charges or orbitals that would open a gap can be missed."]}, "run_times": {"this_property": ["r²SCAN+U single point with electric field gradients, 2 runs (20 atoms, spin-polarised): 35 s (384 k-points) and 68 s (1,008 k-points) on 16 vCPUs (AMD EPYC).", "r²SCAN+U single point (20 atoms, 384 k-points, spin-polarised): 42 s on 16 vCPUs (AMD EPYC).", "Together these used 39 vCPU-minutes."]}}